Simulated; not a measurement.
{"formula": "La8RuRh2", "space_group": "C2/m", "property": "orbital make-up of the electronic states", "method": {"name": "r²SCAN, with Löwdin's projections of the states", "program": "our DFT code", "known_error": "In our tests on 61 crystals, our DFT code and VASP agreed within 0.05 eV on a centre and 1 point on a share nine times in ten, but another choice of orbitals often changes a share by 10 to 60% of itself, and typically moves a centre by 0.1 eV, or by 0.3 for an early metal's d and 0.7 for a metal's p."}, "notes": ["Our DFT code projects the states on free atoms' orbitals, made orthogonal by Löwdin's method, and our own script averages over energy, so counts and shares are approximate.", "A shell's centre is the mean energy of the middle 80% of its filled states, over all its element's atoms, and its marks are the means around their 10% and 90% points. Its count includes its share of the bonds, so a formally empty shell has one too.", "Energies are from the Fermi level, and states are counted down to −12 eV, or −17 for La 5d. A shell may have gaps between its marks, so its centre is a mean and needn't be a level. Weight in a distant band can pull a mark far out, and the centre too.", "Densities of states are of both spins, and are converged to about 5%, except beside narrow peaks and in dips. Those at the Fermi level are averaged over about 0.1 eV, so beside a steep edge they take in its tail.", "The rest of the states lies in shells that aren't named, such as most elements' outer s, or in no orbital, as between the atoms. Most metals' empty p shells aren't projected on, so their neighbours' counts and shares take in part of that weight.", "The d shell of La is wide enough to take in part of the neighbours' states, so its weight in the filled states and at the Fermi level can be too high.", "The f shell of La is empty in the free atom, so its count is mixed in from other states, and its weight in the filled states and at the Fermi level depends much on the projection."], "structure": {"cell": {"a": 13.024, "b": 8.655, "c": 6.779, "beta": 105.87}, "sites": [["La", "4i", 0.1325, 0, 0.75], ["La", "4i", 0.4118, 0, 0.2382], ["La", "8j", 0.1422, 0.2173, 0.2531], ["Ru", "2a", 0, 0, 0], ["Rh", "4i", 0.2948, 0, 0.5292]], "relaxed_in": "r²SCAN", "starting_structure": "a calculated one from the Alexandria database"}, "values": {"filled_shells": {"La 5d": {"electrons_per_atom": 2.1, "centre_eV": -1.54, "lower_mark_eV": -3.2, "upper_mark_eV": -0.2}, "La 4f": {"electrons_per_atom": 0.2, "centre_eV": -1.78, "lower_mark_eV": -3.0, "upper_mark_eV": -0.2}, "Ru 4d": {"electrons_per_atom": 7.4, "centre_eV": -2.32, "lower_mark_eV": -3.1, "upper_mark_eV": -1.4}, "Rh 4d": {"electrons_per_atom": 8.3, "centre_eV": -2.86, "lower_mark_eV": -3.2, "upper_mark_eV": -2.1}}, "states_at_the_fermi_level_per_eV_per_atom": 0.96, "mean_states_per_eV_per_atom_in_ranges_from_the_fermi_level": {"−1.5 to 0 eV": 0.89, "−0.3 to 0 eV": 0.89, "0 to 0.3 eV": 1.07, "0 to 1.5 eV": 1.56}, "shares_at_the_fermi_level_percent": {"La 5d": 76, "La 4f": 7, "Rh 4d": 3, "Ru 4d": 2, "the rest": 11}, "states_at_the_fermi_level_per_eV_per_atom_of_its_element": {"La 5d": 1.01, "La 4f": 0.094, "Ru 4d": 0.24, "Rh 4d": 0.15}}, "ground_state": {"method": "r²SCAN", "program": "our DFT code", "energy_above_hull_meV_per_atom": 70, "magnetic_order": "none"}, "notes_on_the_results": {"notes": ["Within 1.5 eV of the Fermi level the density of states, per eV and atom and averaged over about 0.1 eV, is highest (2.51) at the upper end of that range. Within 1.5 eV of the Fermi level it is lowest (0.77) at −0.45 eV."]}, "run_times": {"this_property": ["Our DFT code, r²SCAN single point with density of states (11 atoms, 150 k-points, 810-point k-mesh for the density of states): 70 s on 16 vCPUs (AMD EPYC)."]}}